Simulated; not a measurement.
{"formula": "GdFe3", "space_group": "R-3m", "property": "Mössbauer parameters", "of": {"nucleus": "155Gd"}, "method": {"name": "r²SCAN", "program": "dft", "known_error": "In our tests its isomer shifts missed 17 measured ones by 0.02 mm/s on average, of a range of 0.7."}, "notes": ["The parameters are for atoms at rest. Velocities are for the γ ray of 86.5 keV. The coupling is eQVzz, for the ground level's tabulated quadrupole moment Q of +1270 mb (Stone, IAEA, INDC(NDS)-0833, 2021). A site's number counts its element's sites in the structure's order.", "The isomer shift is against a source in SmPd₃, from the density at the nucleus by a straight line that is fitted to the measured shifts of 17 sites. Thirteen of those sites are in closely related silicides, and none is in an oxide. In our tests on three metals, Vzz was 0.4 to 1.6 times the measured one.", "Spin–orbit coupling is left out, which can move the gradients at and beside Gd. In our tests it moved some heavy elements' by next to nothing, and Bi's in Bi₂Se₃ by over half.", "The gradients are those of the magnetic state, whose order, uneven filling of the orbitals or slight distortion can give a site a gradient or an asymmetry that the structure's symmetry forbids.", "The remaining notes are on the crystal's structure and ground state.", "r²SCAN can give a metal moments that are too large, or that the real one lacks, and can choose the wrong order."], "caution": "Some of these results are doubtful; see the notes after them.", "values": {"sites": {"Gd1": {"isomer_shift_mm_per_s": 0.23, "quadrupole_coupling_mm_per_s": 5.8, "Vzz_1e21_V_per_m2": 13.2, "asymmetry": 0, "Vzz_axis": "along c"}, "Gd2": {"isomer_shift_mm_per_s": 0.11, "quadrupole_coupling_mm_per_s": 0.07}}, "mean_isomer_shift_mm_per_s": 0.15}, "structure": {"cell": {"a": 5.21, "c": 24.441}, "sites": [["Gd", "3a", 0, 0, 0], ["Gd", "6c", 0, 0, 0.1421], ["Fe", "3b", 0, 0, 0.5], ["Fe", "6c", 0, 0, 0.3323], ["Fe", "18h", 0.1684, 0.8316, 0.2533]], "relaxed_in": "r²SCAN", "starting_structure": "a measured one from the Crystallography Open Database"}, "ground_state": {"method": "r²SCAN", "program": "dft", "energy_above_hull_meV_per_atom": 0, "magnetic_order": "ferrimagnetic"}, "notes_on_the_results": {"notes": ["At Gd2, a coarser mesh of k-points changes the quadrupole coupling by 0.03 mm/s.", "So its gradient, in 10²¹ V/m², isn't given as a value: Vzz = +0.167 along c and η = 0.", "No hyperfine field is given, since in our tests at Eu and Gd its contact part was 3 to 8 times the whole measured field.", "The remaining notes are on the crystal's structure and ground state.", "Learned potentials relaxed some other structures of this formula and put them higher, and DFT didn't calculate them, so one may still be lower."]}, "run_times": {"this_property": ["r²SCAN single point with electric field gradients, 2 runs (12 atoms, spin-polarised): 36 s (500 k-points) and 79 s (1,323 k-points) on 16 vCPUs (AMD EPYC)."]}}